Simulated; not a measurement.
{"formula": "Li2PbGeS4", "space_group": "I-42m", "property": "relaxed structure and ground state", "method": {"name": "LDA", "program": "dft", "in_general": "The crystal is relaxed with density functional theory in a plane-wave PAW code, using LDA, the local density approximation, with spin. DFT starts from a learned potential's guess (PET-MAD or PET-OMat) where that lies near the starting structure, and from the starting structure too where the guess goes far. A few collinear magnetic orders are tried wherever a moment survives, and the relaxation keeps the starting symmetry unless such an order lowers it. All this is at 0 K, for perfectly ordered crystals, without zero-point energy, spin–orbit coupling, a Hubbard U or long-range dispersion forces.", "caveats": ["Spin–orbit coupling, which is left out, may narrow this gap. In our tests on 186 insulators with lead, pooled over methods from PBE and r²SCAN to hybrids and G₀W₀, it took 0.3 eV off the gap in the median, and up to 1.4.", "Its PAW files were made for PBE, and in tests two programs' LDA formation energies typically differed by 0.01 eV per atom, and by 0.02 in oxides."]}, "structure": {"cell": {"a": 6.421, "c": 7.593}, "sites": [["Li", "4d", 0, 0.5, 0.25], ["Pb", "2a", 0, 0, 0], ["Ge", "2b", 0, 0, 0.5], ["S", "8i", 0.1996, 0.1996, 0.3339]], "relaxed_in": "LDA", "starting_structure": "a measured one from the Crystallography Open Database", "before_relaxation": {"space_group": "I-42m", "cell": {"a": 6.522, "c": 7.76}, "sites": [["Li", "4d", 0, 0.5, 0.25], ["Pb", "2a", 0, 0, 0], ["Ge", "2b", 0, 0, 0.5], ["S", "8i", 0.197, 0.197, 0.3376]]}}, "values": {"volume_Å3_per_atom": 19.57, "density_g_per_cm3": 4.48, "formation_energy_eV_per_atom": -0.864, "band_gap_eV": 2.07, "least_direct_gap_eV": 2.17, "magnetic_order": "none"}, "measured": ["Measured at an unlisted temperature: a = 6.522 Å and c = 7.760 Å (Aitken et al., Chemistry of Materials, 2001; COD 4002652). The relaxed volume is 5.2% smaller. In the measured cell, the relaxed fractional coordinates put every atom within 0.04 Å of its measured place."], "notes_on_the_results": {"notes": ["Relaxed Li₂PbGeS₄: space group I-42m, 8 atoms in the primitive cell, 19.57 Å³ per atom, 4.48 g/cm³", "Neighbours: Li has 4 S at 2.40 Å [LiS₄, with angles of 94 and 149°]. Pb has 8 S (4 at 3.01 and 4 at 3.12 Å) [PbS₈ triangular dodecahedron]. Ge has 4 S at 2.21 Å [GeS₄ tetrahedron]. S has 1 Ge at 2.21 Å, 2 Li at 2.40 Å and 2 Pb at 3.01 and 3.12 Å. The shortest Li–Pb distance is 3.73 Å, Li–Ge 3.73 Å, Li–Li 3.80 Å and Pb–Ge 3.80 Å.", "Formation energy: −0.864 eV per atom, from bcc Li (space group Im-3m), fcc Pb (space group Fm-3m), Ge (space group Fd-3m) and orthorhombic S₈ (space group Fddd).", "Magnetism: no moments survive from a start with parallel spins.", "Band gap (LDA): 2.07 eV, indirect, from the zone-boundary point k = (0.5, 0, 0.5) to a point near k = (0.29, 0.29, 0.56). The least direct gap is 2.17 eV, at a point near k = (0.7, 0, 0.17). Spin–orbit coupling, which is left out, may narrow this gap. In our tests on 186 insulators with lead, pooled over methods from PBE and r²SCAN to hybrids and G₀W₀, it took 0.3 eV off the gap in the median, and up to 1.4. Here k is in the reciprocal axes of the conventional cell."]}, "run_times": {"this_calculation": ["The learned potential PET-MAD, first guess at the structure, which DFT may not use (8 atoms): 10 s on 4 vCPUs (Intel Xeon).", "LDA single point (8 atoms, 75 k-points, spin-polarised): 7 s on 4 vCPUs (Intel Xeon).", "LDA relaxation, 2 runs (8 atoms): 13 s (256 k-points, 4 steps) and 25 s (75 k-points, 7 steps) on 4 vCPUs.", "LDA single point with band energies, 4 runs (8 atoms, 75 k-points): from 5 s (bands at 60 k-points) to 8 s (bands at 11 k-points) on 4 vCPUs, summing to 25 s.", "Together these used 5.3 vCPU-minutes."]}}